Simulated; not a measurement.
{"material": "monolayer SnS₂ on Al(111)", "family": "contacts to monolayer semiconductors", "design": {"channel": "SnS2", "contact": "Al", "face": null}, "system": "monolayer SnS₂ on Al(111)", "channel": "SnS₂", "contact": "Al", "contact_structure": "fcc", "contact_face": "(111)", "method": "One unstrained sheet on a slab of the contact, relaxed in r²SCAN+rVV10 by our DFT code, with 0.1 eV of Gaussian smearing, from a structure that the learned potential PET-MAD had chosen and relaxed. The Fermi level and the electrostatic potential are from r²SCAN+rVV10 single points in our DFT code. The work of separation is from r²SCAN+rVV10 single points on the whole and its two parts, in our DFT code. The free sheet's HSE06 band edges, from our DFT code, with corrections for spin–orbit coupling and the k-mesh from r²SCAN+rVV10 in VASP 6.6.1 (our patched build), are placed by the electrostatic potential at the sheet's innermost atoms. The values are the cells' weighted mean. The sheet can shift the work function even of this contact's underside, so that is taken from a single point on each bare slab, with the contact's atoms left in place, in r²SCAN+rVV10 in our DFT code. The change in the vacuum level is counted from that bare underside too, so it includes any change that the sheet makes by moving the contact's top atoms.", "check_against_measurements": {"summary": "Against published spectra of 18 monolayers on clean conductors (such as those of Bruix et al.), hole barriers were 0.20 eV off (root mean square, and 0.64 at worst), and the change from one channel to another 0.13 eV off, while three monolayer transistors' electron barriers (Xing et al. and Liu et al.) were 0.16 to 0.63 eV under the calculated ones. The change from one contact to another is much less sure: in those spectra it was 0.23 eV off, no better than predicting no change (0.20), and in devices, mostly of thicker flakes that were calculated as one sheet, it was 0.34 eV off against 0.42, a gain that rests on one laboratory's series, with only 5 of 14 large calculated changes measured at half their size or more. One more measured contact gave no result, as its relaxation didn't settle. A later comparison, with one spectrum each of MoSSe, WSSe, PtTe₂, phosphorene, arsenene and PbI₂ (such as that of Sakano et al.), was worse: their hole barriers were 0.38 eV off (0.73 for phosphorene), and a change of channel 0.41 eV, against 0.73 for predicting none. Beyond those, only the dichalcogenides of Mo and W, PtSe₂, InSe and GaSe were compared. The other properties, the metallic compounds and most of the other contacts weren't.", "properties": {"electron barrier": {"bar": "missed, with an error of 0.23 eV in a change of contact in spectra, against 0.20 for predicting no change, though it met the bar in devices and, over all the spectra, for a change of channel", "least_change_taken_as_resolved": "0.45 eV"}, "hole barrier": {"bar": "missed, with an error of 0.23 eV in a change of contact in spectra, against 0.20 for predicting no change, though it met the bar in devices and, over all the spectra, for a change of channel", "least_change_taken_as_resolved": "0.45 eV"}}, "failed": {"a barrier's change between two contacts, against spectra": "an error in a change of 0.23 eV, against a bar of 0.40 and 0.20 for predicting no change, though it beat that against devices"}}, "limits": "This is an ideal, clean and static contact to an undoped sheet, unlike a metal that is evaporated straight onto one. The free sheet's edges are moved rigidly, which leaves out the contact's screening of the gap and the mixing of their states. Barriers read from transistors can be far lower. Only pure Fe, Co and Ni have spin, and no charge density wave is looked for, though a contact's free top layer can relax into one. A thin slab's work function and the change in its vacuum level swing with its thickness, and the sheet can settle differently on each slab. Here the two slabs' changes are 0.12 eV apart (2.9% of the work function).", "caution": "Some of these results are doubtful; see the notes after them.", "definitions": "The electron barrier is the sheet's conduction edge less the Fermi level, and the hole barrier the Fermi level less its valence edge. The spacing is between the two facing planes of atoms. The work of separation parts the two without letting either relax.", "free_sheet": {"structure": "1T", "lattice_A": [3.655, 3.655], "ionisation_energy_eV": 7.399, "electron_affinity_eV": 4.935}, "values": {"electron_barrier_eV": 0.962, "hole_barrier_eV": 1.502, "work_function_of_slab_underside_eV": 4.148, "vacuum_level_change_on_adding_sheet_eV": 1.841, "rigid_work_of_separation_J_per_m2": 6.586, "spacing_between_outer_planes_A": 1.638}, "cells": [{"contact_thickness": "4 planes", "contact_strains": [-0.0102, -0.0102], "area_A2": 80.99, "weight": 0.5, "values": {"electron_barrier_eV": 1.0, "hole_barrier_eV": 1.464, "work_function_of_slab_underside_eV": 4.131, "vacuum_level_change_on_adding_sheet_eV": 1.9, "rigid_work_of_separation_J_per_m2": 6.661, "spacing_between_outer_planes_A": 1.641}, "largest_force_eV_per_A": 0.033, "structure_from_learned_potential": {"cell_A": [[-1.828, 9.496, 0.0], [-7.31, -6.331, 0.0], [0.0, 0.0, 27.649]], "symbols": ["Sn", "S", "S", "Sn", "S", "S", "Sn", "S", "S", "Sn", "S", "S", "Sn", "S", "S", "Sn", "S", "S", "Sn", "S", "S", "Al", "Al", "Al", "Al", "Al", "Al", "Al", "Al", "Al", "Al", "Al", "Al", "Al", "Al", "Al", "Al", "Al", "Al", "Al", "Al", "Al", "Al", "Al", "Al", "Al", "Al", "Al", "Al", "Al", "Al", "Al", "Al", "Al", "Al", "Al", "Al", "Al", "Al", "Al", "Al", "Al", "Al", "Al", "Al", "Al", "Al", "Al", "Al"], "positions_A": [[-13.589, -1.668, 18.616], [-13.745, 0.489, 19.997], [-11.729, -0.551, 15.65], [-15.513, 1.732, 18.6], [-15.59, 3.696, 20.647], [-13.516, 2.668, 15.861], [-11.724, 1.699, 19.004], [-11.846, 3.659, 20.649], [-10.157, 2.516, 15.649], [-13.708, 4.757, 19.545], [-13.685, 6.92, 20.645], [-11.997, 5.963, 15.854], [-8.209, 1.402, 19.004], [-8.251, 3.757, 20.0], [-6.466, 2.464, 15.861], [-10.188, 4.7, 18.609], [-9.995, 6.866, 19.992], [-8.224, 5.808, 16.929], [-12.051, 8.006, 18.997], [-11.882, 10.033, 20.576], [-10.111, 9.124, 15.653], [0.103, 0.137, 13.858], [-0.854, 4.6, 13.857], [-1.747, 2.125, 13.934], [-2.792, -0.388, 14.094], [-3.831, -3.139, 13.856], [-2.747, 6.859, 14.439], [-3.751, 4.117, 14.09], [-4.566, 1.588, 16.741], [-5.522, -1.129, 13.939], [-6.404, -3.687, 14.74], [-6.45, 3.764, 13.936], [-7.171, 1.035, 14.097], [-7.615, 2.638, 11.682], [-6.701, -2.11, 11.682], [-0.305, 1.583, 11.682], [-1.218, -1.055, 11.682], [-3.96, 5.803, 11.682], [-1.218, 6.331, 11.682], [-2.132, 3.693, 11.682], [-3.046, 1.055, 11.682], [-3.96, -1.583, 11.682], [-4.874, -4.221, 11.682], [-4.874, 3.166, 11.682], [-5.787, 0.528, 11.682], [-6.092, 2.11, 9.344], [-5.178, -2.638, 9.344], [-7.92, 4.221, 9.344], [-1.523, 7.914, 9.344], [-2.437, 5.276, 9.344], [-7.006, -0.528, 9.344], [-0.609, 3.166, 9.344], [-1.523, 0.528, 9.344], [-2.437, -2.11, 9.344], [-5.178, 4.748, 9.344], [-3.351, 2.638, 9.344], [-4.264, 0.0, 9.344], [-4.569, 1.583, 7.0], [-5.483, 6.331, 7.0], [-6.397, 3.693, 7.0], [-7.31, 1.055, 7.0], [-0.914, 4.748, 7.0], [-5.483, -1.055, 7.0], [-6.397, -3.693, 7.0], [0.0, 0.0, 7.0], [-2.741, 6.859, 7.0], [-3.655, 4.221, 7.0], [-1.828, 2.11, 7.0], [-2.741, -0.528, 7.0]]}, "structure_after_dft": {"cell_A": [[-1.828, 9.496, 0.0], [-7.31, -6.331, 0.0], [0.0, 0.0, 27.649]], "symbols": ["Sn", "S", "S", "Sn", "S", "S", "Sn", "S", "S", "Sn", "S", "S", "Sn", "S", "S", "Sn", "S", "S", "Sn", "S", "S", "Al", "Al", "Al", "Al", "Al", "Al", "Al", "Al", "Al", "Al", "Al", "Al", "Al", "Al", "Al", "Al", "Al", "Al", "Al", "Al", "Al", "Al", "Al", "Al", "Al", "Al", "Al", "Al", "Al", "Al", "Al", "Al", "Al", "Al", "Al", "Al", "Al", "Al", "Al", "Al", "Al", "Al", "Al", "Al", "Al", "Al", "Al", "Al"], "positions_A": [[-13.613, -1.67, 18.587], [-13.756, 0.462, 20.01], [-11.745, -0.556, 15.787], [-15.505, 1.713, 18.587], [-15.589, 3.682, 20.59], [-13.514, 2.643, 15.882], [-11.736, 1.648, 18.991], [-11.842, 3.658, 20.59], [-10.144, 2.531, 15.783], [-13.708, 4.752, 19.479], [-13.693, 6.915, 20.589], [-11.981, 5.969, 15.883], [-8.246, 1.431, 18.991], [-8.261, 3.772, 20.011], [-6.49, 2.469, 15.883], [-10.178, 4.715, 18.587], [-9.969, 6.855, 20.01], [-8.225, 5.806, 16.732], [-12.005, 8.012, 18.991], [-11.882, 10.027, 20.591], [-10.095, 9.101, 15.784], [0.058, 0.052, 13.913], [-0.899, 4.67, 13.913], [-1.818, 2.109, 13.937], [-2.742, -0.429, 14.156], [-3.731, -3.141, 13.914], [-2.743, 6.854, 14.614], [-3.742, 4.171, 14.157], [-4.57, 1.583, 16.706], [-5.49, -1.064, 13.938], [-6.398, -3.694, 14.512], [-6.402, 3.704, 13.937], [-7.223, 1.006, 14.155], [-7.615, 2.638, 11.713], [-6.701, -2.11, 11.713], [-0.305, 1.583, 11.713], [-1.218, -1.055, 11.713], [-3.96, 5.803, 11.713], [-1.218, 6.331, 11.713], [-2.132, 3.693, 11.713], [-3.046, 1.055, 11.713], [-3.96, -1.583, 11.713], [-4.874, -4.221, 11.713], [-4.874, 3.166, 11.713], [-5.787, 0.528, 11.713], [-6.092, 2.11, 9.332], [-5.178, -2.638, 9.332], [-7.92, 4.221, 9.332], [-1.523, 7.914, 9.332], [-2.437, 5.276, 9.332], [-7.006, -0.528, 9.332], [-0.609, 3.166, 9.332], [-1.523, 0.528, 9.332], [-2.437, -2.11, 9.332], [-5.178, 4.748, 9.332], [-3.351, 2.638, 9.332], [-4.264, 0.0, 9.332], [-4.569, 1.583, 6.973], [-5.483, 6.331, 6.973], [-6.397, 3.693, 6.973], [-7.31, 1.055, 6.973], [-0.914, 4.748, 6.973], [-5.483, -1.055, 6.973], [-6.397, -3.693, 6.973], [0.0, 0.0, 6.973], [-2.741, 6.859, 6.973], [-3.655, 4.221, 6.973], [-1.828, 2.11, 6.973], [-2.741, -0.528, 6.973]]}}, {"contact_thickness": "5 planes", "contact_strains": [-0.0102, -0.0102], "area_A2": 80.99, "weight": 0.5, "values": {"electron_barrier_eV": 0.923, "hole_barrier_eV": 1.54, "work_function_of_slab_underside_eV": 4.164, "vacuum_level_change_on_adding_sheet_eV": 1.782, "rigid_work_of_separation_J_per_m2": 6.511, "spacing_between_outer_planes_A": 1.635}, "largest_force_eV_per_A": 0.015, "structure_from_learned_potential": {"cell_A": [[-1.828, 9.496, 0.0], [-7.31, -6.331, 0.0], [0.0, 0.0, 29.963]], "symbols": ["Sn", "S", "S", "Sn", "S", "S", "Sn", "S", "S", "Sn", "S", "S", "Sn", "S", "S", "Sn", "S", "S", "Sn", "S", "S", "Al", "Al", "Al", "Al", "Al", "Al", "Al", "Al", "Al", "Al", "Al", "Al", "Al", "Al", "Al", "Al", "Al", "Al", "Al", "Al", "Al", "Al", "Al", "Al", "Al", "Al", "Al", "Al", "Al", "Al", "Al", "Al", "Al", "Al", "Al", "Al", "Al", "Al", "Al", "Al", "Al", "Al", "Al", "Al", "Al", "Al", "Al", "Al", "Al", "Al", "Al", "Al", "Al", "Al", "Al", "Al", "Al", "Al", "Al", "Al"], "positions_A": [[-9.312, 1.132, 21.312], [-9.144, 3.162, 22.885], [-7.374, 2.272, 17.957], [-10.817, 4.322, 21.315], [-10.938, 6.282, 22.962], [-9.251, 5.149, 17.957], [-7.298, 4.029, 21.316], [-7.344, 6.381, 22.32], [-5.556, 5.103, 18.175], [-9.28, 7.324, 20.926], [-9.085, 9.489, 22.31], [-7.31, 8.434, 19.25], [-3.66, 4.216, 21.86], [-3.636, 6.38, 22.963], [-1.95, 5.43, 18.168], [-5.366, 7.288, 20.943], [-5.526, 9.448, 22.318], [-3.494, 8.42, 17.955], [-7.294, 10.686, 20.915], [-7.372, 12.654, 22.963], [-5.3, 11.634, 18.177], [-0.004, 0.004, 16.722], [-0.832, 4.764, 16.249], [-1.886, 2.253, 16.41], [-2.92, -0.505, 16.171], [-3.711, -3.095, 16.25], [-2.838, 6.752, 16.403], [-3.659, 4.223, 19.057], [-4.608, 1.505, 16.252], [-5.489, -1.048, 17.062], [-6.295, -3.553, 16.174], [-6.254, 3.675, 16.41], [-7.246, 0.903, 16.171], [-7.615, 2.638, 14.002], [-6.701, -2.11, 14.002], [-0.305, 1.583, 14.002], [-1.218, -1.055, 14.002], [-3.96, 5.803, 14.002], [-1.218, 6.331, 14.002], [-2.132, 3.693, 14.002], [-3.046, 1.055, 14.002], [-3.96, -1.583, 14.002], [-4.874, -4.221, 14.002], [-4.874, 3.166, 14.002], [-5.787, 0.528, 14.002], [-6.092, 2.11, 11.669], [-5.178, -2.638, 11.669], [-7.92, 4.221, 11.669], [-1.523, 7.914, 11.669], [-2.437, 5.276, 11.669], [-7.006, -0.528, 11.669], [-0.609, 3.166, 11.669], [-1.523, 0.528, 11.669], [-2.437, -2.11, 11.669], [-5.178, 4.748, 11.669], [-3.351, 2.638, 11.669], [-4.264, 0.0, 11.669], [-4.569, 1.583, 9.342], [-5.483, 6.331, 9.342], [-6.397, 3.693, 9.342], [-7.31, 1.055, 9.342], [-0.914, 4.748, 9.342], [-5.483, -1.055, 9.342], [-6.397, -3.693, 9.342], [0.0, 0.0, 9.342], [-2.741, 6.859, 9.342], [-3.655, 4.221, 9.342], [-1.828, 2.11, 9.342], [-2.741, -0.528, 9.342], [-3.046, 1.055, 7.0], [-3.96, 5.803, 7.0], [-4.874, 3.166, 7.0], [-5.787, 0.528, 7.0], [-6.701, -2.11, 7.0], [-3.96, -1.583, 7.0], [-4.874, -4.221, 7.0], [-7.615, 2.638, 7.0], [-1.218, 6.331, 7.0], [-2.132, 3.693, 7.0], [-0.305, 1.583, 7.0], [-1.218, -1.055, 7.0]]}, "structure_after_dft": {"cell_A": [[-1.828, 9.496, 0.0], [-7.31, -6.331, 0.0], [0.0, 0.0, 29.963]], "symbols": ["Sn", "S", "S", "Sn", "S", "S", "Sn", "S", "S", "Sn", "S", "S", "Sn", "S", "S", "Sn", "S", "S", "Sn", "S", "S", "Al", "Al", "Al", "Al", "Al", "Al", "Al", "Al", "Al", "Al", "Al", "Al", "Al", "Al", "Al", "Al", "Al", "Al", "Al", "Al", "Al", "Al", "Al", "Al", "Al", "Al", "Al", "Al", "Al", "Al", "Al", "Al", "Al", "Al", "Al", "Al", "Al", "Al", "Al", "Al", "Al", "Al", "Al", "Al", "Al", "Al", "Al", "Al", "Al", "Al", "Al", "Al", "Al", "Al", "Al", "Al", "Al", "Al", "Al", "Al"], "positions_A": [[-9.263, 1.139, 21.26], [-9.14, 3.165, 22.843], [-7.37, 2.267, 18.03], [-10.834, 4.284, 21.26], [-10.932, 6.283, 22.872], [-9.243, 5.149, 18.033], [-7.324, 4.072, 21.259], [-7.35, 6.406, 22.293], [-5.578, 5.1, 18.158], [-9.266, 7.349, 20.87], [-9.056, 9.491, 22.294], [-7.312, 8.441, 19.039], [-3.657, 4.22, 21.767], [-3.634, 6.386, 22.872], [-1.934, 5.445, 18.157], [-5.39, 7.295, 20.869], [-5.532, 9.426, 22.294], [-3.488, 8.417, 18.029], [-7.281, 10.678, 20.869], [-7.372, 12.655, 22.872], [-5.284, 11.613, 18.157], [0.002, 0.004, 16.76], [-0.881, 4.752, 16.235], [-1.835, 2.208, 16.421], [-2.836, -0.505, 16.197], [-3.675, -3.139, 16.235], [-2.821, 6.804, 16.42], [-3.656, 4.22, 18.99], [-4.582, 1.552, 16.234], [-5.482, -1.055, 16.816], [-6.329, -3.622, 16.197], [-6.309, 3.651, 16.42], [-7.283, 0.962, 16.197], [-7.615, 2.638, 14.022], [-6.701, -2.11, 14.022], [-0.305, 1.583, 14.022], [-1.218, -1.055, 14.022], [-3.96, 5.803, 14.022], [-1.218, 6.331, 14.022], [-2.132, 3.693, 14.022], [-3.046, 1.055, 14.022], [-3.96, -1.583, 14.022], [-4.874, -4.221, 14.022], [-4.874, 3.166, 14.022], [-5.787, 0.528, 14.022], [-6.092, 2.11, 11.682], [-5.178, -2.638, 11.682], [-7.92, 4.221, 11.682], [-1.523, 7.914, 11.682], [-2.437, 5.276, 11.682], [-7.006, -0.528, 11.682], [-0.609, 3.166, 11.682], [-1.523, 0.528, 11.682], [-2.437, -2.11, 11.682], [-5.178, 4.748, 11.682], [-3.351, 2.638, 11.682], [-4.264, 0.0, 11.682], [-4.569, 1.583, 9.37], [-5.483, 6.331, 9.37], [-6.397, 3.693, 9.37], [-7.31, 1.055, 9.37], [-0.914, 4.748, 9.37], [-5.483, -1.055, 9.37], [-6.397, -3.693, 9.37], [0.0, 0.0, 9.37], [-2.741, 6.859, 9.37], [-3.655, 4.221, 9.37], [-1.828, 2.11, 9.37], [-2.741, -0.528, 9.37], [-3.046, 1.055, 7.017], [-3.96, 5.803, 7.017], [-4.874, 3.166, 7.017], [-5.787, 0.528, 7.017], [-6.701, -2.11, 7.017], [-3.96, -1.583, 7.017], [-4.874, -4.221, 7.017], [-7.615, 2.638, 7.017], [-1.218, 6.331, 7.017], [-2.132, 3.693, 7.017], [-0.305, 1.583, 7.017], [-1.218, -1.055, 7.017]]}}], "notes_on_the_results": {"notes": ["in the first cell, the contact's top atoms have rearranged, by up to 2.38 Å over the learned potential's relaxation and DFT's, while the slab's underside was held flat, so the barriers and the step in the vacuum level include any change that this makes in the contact", "in the first cell, the atoms of the sheet's lowest plane lie from 1.46 to 2.41 Å over the contact's top plane, and the barriers are means over places that differ by up to 0.15 eV", "in the second cell, the contact's top atoms have rearranged, by up to 2.40 Å over the learned potential's relaxation and DFT's, while the slab's underside was held flat, so the barriers and the step in the vacuum level include any change that this makes in the contact", "in the second cell, the atoms of the sheet's lowest plane lie from 1.44 to 2.45 Å over the contact's top plane, and the barriers are means over places that differ by up to 0.14 eV", "a bond in the sheet has changed by over 10%, so the barriers only say where the free sheet's edges would lie"]}, "run_times": ["starting structure from the learned potential PET-MAD, 2 runs (69 to 81 atoms): 73 to 86 s each on 16 vCPUs (AMD EPYC, Intel Xeon).", "r²SCAN+rVV10 relaxation in our DFT code, 2 runs (69 to 81 atoms): 257 to 374 s each on 16 vCPUs (AMD EPYC).", "r²SCAN+rVV10 single point in our DFT code, 2 runs (69 to 81 atoms): 116 to 173 s each on 60 vCPUs (Intel Xeon).", "r²SCAN+rVV10 single points on the whole and its two parts in our DFT code, 2 runs (69 to 81 atoms): 83 to 96 s each on 16 vCPUs (AMD EPYC).", "single point in r²SCAN+rVV10, in our DFT code, 2 runs (48 to 60 atoms): 40 to 46 s each on 16 vCPUs (AMD EPYC, Intel Xeon)."]}